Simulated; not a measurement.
{"material": "amorphous In₄₆Zn₃₆Sn₁₈ oxide", "family": "amorphous oxide semiconductors", "design": {"base": "In", "second": "Sn", "second_percent": 18, "third": "Zn", "third_percent": 36, "fourth": null, "fourth_percent": 0}, "nominal_atomic_percent": {"In": 19.09, "O": 58.51, "Sn": 7.47, "Zn": 14.94}, "method": "The learned potential PET-MAD-S 1.6 cooled 6 melts of about 100 atoms (starting temperature 3000 to 3900 K) at 65 to 85 K/ps, with its pressure corrected to DFT's, to 45% of their starting temperature, and then to 300 K in a few ps. r²SCAN+rVV10 then relaxed each glass's atoms and volume at 0 K. Springs kept the hot anions from pairing. So fast a quench leaves more disorder than a real glass has, and the composition may really crystallise or unmix. VASP then calculated the cells in r²SCAN+rVV10 at one k-point, without spin. A cell counts as relaxed if no force is over 0.15 eV/Å. A learned potential proposes how the ions follow a strain or a field, and directions in which it slides are pinned. That can leave one cell's modulus a fifth too high. The moduli are Voigt's averages, an upper bound. Neighbours are counted within 1.32 times the cation's usual distance to its three nearest anions, and their means are over the cations. The mean bond length averages each kind of bond's median. The formation energy is from the elements' crystals and molecules, whose runs had their own cutoff and k-meshes, with no correction. The electrons' responses are plain r²SCAN's. ε∞ is from our DFT code, by perturbation theory on a 3×3×3 mesh, with the cells as VASP had relaxed them. The ions' part of κ is VASP's, with Born charges from a finite field at one k-point. The spectrum is VASP's, of independent electrons on a 3×3×3 mesh, with the empty bands raised by HSE06's shift. Tauc's line is fitted where α is 30,000 to 200,000 per cm, and no gap is given where it ends well below the cells' lowest transitions. The index is at 633 nm, from our DFT code's ε∞, with that spectrum's dispersion.", "check_against_measurements": {"summary": "Against measurements on dense films and bulk glasses of oxides and oxynitrides, this method's mean error, and its root-mean-square error in a change, were: density 1% low and 5% (45 cases); Young's modulus 18% low and 21% (29 cases); index 1% high and 3% (34 cases); dielectric constant κ 3% low and 37% (76 cases); Tauc gap 13% low and 23% (31 cases, and 1 with no value). Over amorphous materials of all sorts, they were 1% high and 2% for 50 bond lengths, and 1% high and 13% for 53 coordination numbers. No formation energy or thermal conductivity was compared. Those cases had ε∞ from VASP's finite field at one k-point, so the index and κ with our DFT code's ε∞ haven't been compared with measurements.", "properties": {"density": {"bar": "met", "least_change_taken_as_resolved": "12%"}, "Young's modulus": {"bar": "missed, with an error in a change of 21% (23% among films), against a bar of 11% and 64% for predicting no change", "least_change_taken_as_resolved": "26%"}, "refractive index": {"bar": "missed, with an error in a change of 4.1% among films, against a bar of 3.5% and 19% for predicting no change", "least_change_taken_as_resolved": "7%"}, "dielectric constant κ": {"bar": "missed, with an error in a change of 37% (45% among films), against a bar of 15% and 90% for predicting no change", "least_change_taken_as_resolved": "57%"}, "mean bond length": {"bar": "missed, with an error in a change of 2.7% among films, against a bar of 2% and 22% for predicting no change", "least_change_taken_as_resolved": "4%"}, "mean coordination number": {"bar": "missed, with an error in a change of 13% (15% among films), against a bar of 10% and 69% for predicting no change", "least_change_taken_as_resolved": "17%"}}}, "density_g_per_cm3": {"mean": 6.522, "standard_error": 0.039, "cells": 6}, "youngs_modulus_gpa": {"mean": 105.236, "standard_error": 2.167, "cells": 6}, "refractive_index": {"mean": 2.189, "standard_error": 0.013, "cells": 4}, "static_dielectric_constant": {"mean": 15.143, "standard_error": 0.468, "cells": 4}, "mean_coordination": {"mean": 5.225, "standard_error": 0.02, "cells": 6}, "mean_bond_length_angstrom": {"mean": 2.097, "standard_error": 0.002, "cells": 6}, "formation_energy_ev_per_atom": {"mean": -1.712, "standard_error": 0.005, "cells": 6}, "reuss_lower_bound_on_youngs_modulus_gpa": 94.049, "neighbours": {"In": {"O": {"number": 5.623, "median_distance_angstrom": 2.165}}, "O": {"In": {"number": 1.826, "median_distance_angstrom": 2.165}, "Sn": {"number": 0.738, "median_distance_angstrom": 2.063}, "Zn": {"number": 1.142, "median_distance_angstrom": 2.01}}, "Sn": {"O": {"number": 5.756, "median_distance_angstrom": 2.063}}, "Zn": {"O": {"number": 4.456, "median_distance_angstrom": 2.01}}}, "notes_on_the_results": {"remarks": ["HSE06's highest filled and lowest empty levels at Γ, which may be a defect's, lie 2.04, 2.13, 1.81, 1.92 eV apart in the cells. It puts the six levels on each side of the gap 1.16 eV further apart, on average, than r²SCAN does.", "No Tauc gap is given, since the fitted line ends below the cells' lowest transitions.", "The cells' own indices are 2.186, 2.228, 2.174, 2.170, and those cells' mean density is 6.520 g/cm³."]}, "run_times": ["melt and quench on the learned potential PET-MAD-S 1.6, 2 runs (99 atoms): 2,624 to 4,159 s each on 16 vCPUs (AMD EPYC).", "r²SCAN response to a field in our DFT code, 4 runs (99 to 101 atoms): 28 to 35 s each on one H100."]}